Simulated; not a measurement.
{"formula": "Ir2ZnSi", "space_group": "Cmcm", "property": "electric field gradients and quadrupole couplings", "method": {"name": "r²SCAN", "program": "our DFT code", "known_error": "These runs use's own PAW data, which differ from the ground state's."}, "notes": ["The gradients are for atoms at rest. Vzz is the tensor's principal value of largest size. A coupling is the size of eQVzz/h, for the isotope's tabulated quadrupole moment Q (Stone, IAEA, INDC(NDS)-0833, 2021).", "Spin–orbit coupling is left out, which can move the gradients at and beside Ir. In our tests it moved some heavy elements' by next to nothing, and Bi's in Bi₂Se₃ by over half."], "caution": "Some of these results are doubtful; see the notes after them.", "structure": {"cell": {"a": 2.908, "b": 10.643, "c": 7.085}, "sites": [["Ir", "8f", 0, 0.1317, 0.025], ["Zn", "4c", 0, 0.4776, 0.25], ["Si", "4c", 0, 0.7383, 0.25]], "relaxed_in": "r²SCAN", "starting_structure": "a calculated one from the Alexandria database"}, "values": {"sites": {"Ir": {"Vzz_1e21_V_per_m2": 7.03, "asymmetry": 0.28, "Vzz_axis": "along c", "isotope": "191Ir", "quadrupole_coupling_size_MHz": 139, "highest_NQR_line_MHz": 70.2}, "Zn": {"Vzz_1e21_V_per_m2": -3.4, "asymmetry": 0.13, "isotope": "67Zn", "quadrupole_coupling_size_MHz": 10.0, "highest_NQR_line_MHz": 3.0}, "Si": {"Vzz_1e21_V_per_m2": -4.26, "asymmetry": 0.48}}}, "ground_state": {"method": "r²SCAN", "program": "our DFT code", "energy_above_hull_meV_per_atom": 84, "magnetic_order": "none"}, "repeats": [{"of": "a calculation of field gradients", "report": ["Electric field gradients at Ir, by VASP in r²SCAN, for the crystal at rest. Vzz is the tensor's principal value of largest size, in 10²¹ V/m², and η its asymmetry. C_Q is the size of eQVzz/h, for ¹⁹¹Ir, which has spin 3/2 and Q = +816 mb. Every atom is held where it was in our DFT code's calculation of the field gradients.", "Ir: Vzz = +8.61 along c and η = 0.31, so ¹⁹¹Ir has C_Q = 170 MHz and its NQR line at 86.3 MHz.", "Vzz at other sites: Zn −2.89, Si −4.21.", "Spin–orbit coupling is left out, which can move the gradients at and beside Ir.", "The number of sites follows from the structure, which the repeat holds, so it isn't checked.", "In our repeats of about 150 crystals, VASP's gradients of over 10²¹ V/m² at Os to Hg differed in size from those of our DFT code by a median 19%, and were the larger four times in five."]}], "notes_on_the_results": {"notes": ["By Löwdin's projections in our DFT code, Ir's d orbitals hold 8.26 electrons, and dxy + dx²−y² − (dxz + dyz)/2 − dz² is −0.04, with z along the axis of Vzz. These counts move charge from anions to cations, so they compare only between sites with like neighbours, and to about 0.03 electron. A positive imbalance makes Vzz more positive, but uneven p orbitals, which aren't counted, often outweigh it.", "The gradient at Ir is less sure than the known error says.", "At Zn and Si, a coarser mesh of k-points may change the gradient by up to a quarter, or by 0.04 × 10²¹ V/m² where it is small.", "The remaining notes are on the crystal's structure and ground state.", "Another structure of this formula, one from Alexandria in space group P4/mmm, lies 40 meV per atom below the crystal."]}, "run_times": {"this_property": ["Our DFT code, r²SCAN single point with electric field gradients (8 atoms, 3,600 k-points): 85 s on 4 vCPUs (Intel Xeon).", "Our DFT code, r²SCAN single point with electric field gradients on a coarser k-mesh as a check (8 atoms, 1,800 k-points): 29 s on 4 vCPUs (Intel Xeon).", "Our DFT code, r²SCAN single point (8 atoms, 864 k-points): 26 s on 4 vCPUs (Intel Xeon).", "Together these used 9.3 vCPU-minutes."]}}